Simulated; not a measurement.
{"formula": "CaAl2S4", "space_group": "Pnma", "property": "refractive index and optical absorption", "method": {"name": "r²SCAN by independent particles, moved to HSE06's gap, without excitons, local fields, phonons or spin–orbit coupling", "program": "dft", "known_error": "In our tests on 54 crystals with direct gaps over 1.2 eV, it missed the refractive index measured below the gap by 3% on average, while Abbe numbers were about a quarter too high, and absorption near the edge was often only half the measured."}, "notes": ["The onsets share the error of HSE06's gap. In our tests on 150 semiconductors to which it gave 1 to 4 eV, HSE06 missed the measured gap by 0.3 eV on average, and was up to about 1 eV too narrow in ionic ones.", "The remaining notes are on the crystal's structure and ground state.", "The gap in r²SCAN is typically 20 to 30% too narrow, by our tests."], "caution": "The crystal's structure or ground state is in some doubt; see the notes after the results.", "structure": {"cell": {"a": 13.52, "b": 7.402, "c": 6.031}, "sites": [["Ca", "4c", 0.2368, 0.25, 0.4981], ["Al", "4a", 0, 0, 0], ["Al", "4c", 0.4261, 0.25, 0.0925], ["S", "4c", 0.0702, 0.25, 0.2132], ["S", "4c", 0.4217, 0.25, 0.7218], ["S", "8d", 0.142, 0.508, 0.7565]], "relaxed_in": "r²SCAN", "starting_structure": "a guess, made by putting other elements into another crystal's structure, and relaxing or resizing it with learned potentials"}, "values": {"refractive_index_at_long_wavelengths": 2.18, "electronic_permittivity": 4.75, "refractive_index_at_589_nm": 2.25, "refractive_index_at_589_nm_by_polarisation": {"along a": 2.22, "along b": 2.25, "along c": 2.28}, "birefringence_at_long_wavelengths": 0.053, "birefringence_at_589_nm": 0.061, "abbe_number": 23, "onset_of_direct_absorption_at_1_per_μm_eV": 4.25, "onset_above_band_gap_eV": 0.36, "onset_of_direct_absorption_at_10_per_μm_eV": 4.92, "direct_absorption_at_589_nm_per_μm": 0, "efficiency_of_an_ideal_solar_cell_0.5_μm_thick_by_direct_absorption_percent": 0.0}, "ground_state": {"method": "r²SCAN", "program": "dft", "energy_above_hull_meV_per_atom": 29, "magnetic_order": "none"}, "notes_on_the_results": {"notes": ["Every transition is moved up by 0.52 eV, which makes the least direct gap 3.89 eV, as in HSE06. That is also its band gap.", "The transition across r²SCAN's least direct gap, at Γ, is weak: its Kane energy 2|p|²/m is 0.34 eV, as a mean over polarisations (0.00 along a, 0.81 along b and 0.20 along c). That is summed over the 2 transitions within about 0.03 eV of the lowest. The first transition at that point whose mean Kane energy is 1 eV or more lies 0.34 eV higher.", "Direct absorption that is under 1 per μm, but can still matter in a thick piece, begins at the least direct gap of 3.89 eV.", "The polarisations' onsets lie close together: their spread, from where one reaches 1 per μm to where all do, is 0.06 eV.", "Up to 11 eV, the mean ε₂, smoothed by 0.1 eV, has a peak of 10 at 6.8 eV.", "The remaining notes are on the crystal's structure and ground state.", "The crystal lies 29 meV per atom above another structure of this formula, one from the Materials Project in space group Fddd."]}, "run_times": {"this_property": ["HSE06 single point with band energies (28 atoms, 8 k-points, bands at 4 k-points): 28 s on 16 vCPUs (AMD EPYC).", "r²SCAN single point with independent-particle optics (28 atoms, 24 k-points, 214 bands, k·p interpolation between the k-points): 2.6 min on 4 vCPUs (AMD EPYC).", "r²SCAN single point with independent-particle optics (28 atoms, 24 k-points, 1 k-point for the optics, 72 empty bands): 37 s on 4 vCPUs (AMD EPYC).", "Together these used 20 vCPU-minutes."]}}